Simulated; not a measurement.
{"formula": "MnPd5Sn", "space_group": "P4/mmm", "property": "Bader charges", "method": {"name": "r²SCAN, with Bader's analysis of the density", "program": "our DFT code", "known_error": "In our tests on over 100 crystals, our DFT code's and VASP's mean charges of an element differed by 0.01 e in the median, and by about 0.3 e at most, in perchlorates, where our DFT code's match a calculation with all the electrons."}, "notes": ["A Bader charge is not an oxidation state: in a salt it's usually smaller, and in an alloy it also counts how the atoms share the space.", "Our own script averages the atoms' charges, and gives any maximum of the density on a bond between two like atoms of a non-metal or metalloid to those atoms.", "Electrons between the atoms, as in an electride, count as an atom's unless the density has a maximum there.", "The values leave out spin–orbit coupling.", "The remaining notes are on the crystal's structure and ground state.", "r²SCAN can give a metal moments that are too large, or that the real one lacks, and can choose the wrong order."], "structure": {"cell": {"a": 3.959, "c": 7.437}, "sites": [["Mn", "1a", 0, 0, 0], ["Pd", "1c", 0.5, 0.5, 0], ["Pd", "4i", 0, 0.5, 0.2595], ["Sn", "1d", 0.5, 0.5, 0.5]], "relaxed_in": "r²SCAN", "starting_structure": "a calculated one from the Alexandria database"}, "values": {"mean_charges_e": {"Mn": 0.97, "Pd": -0.36, "Sn": 0.81}, "mean_basin_volumes_Å3": {"Mn": 11.0, "Pd": 17.6, "Sn": 17.3}}, "ground_state": {"method": "r²SCAN", "program": "our DFT code", "energy_above_hull_meV_per_atom": 78, "magnetic_order": "ferromagnetic"}, "run_times": {"this_property": ["Our DFT code, r²SCAN single point with Bader charges (7 atoms, 784 k-points, spin-polarised): 3.0 min on 4 vCPUs (Intel Xeon)."]}}